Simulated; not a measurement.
{"formula": "Gd2V2O7", "space_group": "Fd-3m", "property": "infrared spectrum", "method": {"name": "r²SCAN+U (U = 1 eV on V), from the harmonic vibrations at Γ and the Born charges, with those charges from Berry phases, and with the electronic permittivity in HSE06", "program": "dft", "known_error": "In our tests of r²SCAN on 200 measured infrared and Raman lines of 41 crystals, half of the frequencies were within 1.6% and nine in ten within 7%, soft ones worst, but no intensity was compared with a measurement; none of those tests was on a magnet."}, "notes": ["In our tests HSE06's electronic permittivity was 5% below the measured one in MnO, and 7 to 25% below PBEsol+U's in four oxides.", "By symmetry, the optical modes are A1g + Eg + 4T2g, seen in Raman spectra alone; 7T1u, seen in infrared spectra alone; and 3A2u + 3Eu + 2T1g + 4T2u, seen in neither.", "Only a few kinds of bond are examined in naming a mode's motion, so it may also stretch others.", "The magnetic order has less symmetry than the atoms, and the modes are averaged over its domains, so any splitting that it causes is left out.", "The lines are at their harmonic, transverse frequencies, and a negative one is imaginary. Stability away from Γ wasn't calculated. Intensities are areas, averaged over directions and for a mole of the formula as it's written. A relative one has the largest as 100, and is null where symmetry forbids the line. Only the main shares of the kinetic energy are given.", "The remaining notes are on the crystal's structure and ground state.", "In our tests on oxides, the gap in r²SCAN with a U missed measured ones by 0.5 eV on average, and was about as often too wide as too narrow.", "r²SCAN+U can choose the wrong magnetic order, or give one to a crystal that really has none."], "caution": "Some of these results are doubtful; see the notes after them.", "values": {"infrared_active_lines": 7, "strongest_line_cm-1": null, "as_calculated_for_the_unstable_structure": {"strongest_line_cm-1": 41, "its_intensity_km_per_mol": 4658, "total_intensity_km_per_mol": 19341, "highest_polar_longitudinal_frequency_cm-1": 715, "lines": [{"frequency_cm-1": -252, "symmetry": "T1g", "relative_intensity": null, "raman_active": false, "kinetic_energy": "O 100%", "motion": "stretches V–O"}, {"frequency_cm-1": 40, "symmetry": "T2u", "relative_intensity": null, "raman_active": false, "kinetic_energy": "Gd 99%"}, {"frequency_cm-1": 41, "symmetry": "T1u", "relative_intensity": 100, "raman_active": false, "kinetic_energy": "V 77%", "motion": "stretches V–O"}, {"frequency_cm-1": 85, "symmetry": "Eu", "relative_intensity": null, "raman_active": false, "kinetic_energy": "Gd 92%"}, {"frequency_cm-1": 102, "symmetry": "T2u", "relative_intensity": null, "raman_active": false, "kinetic_energy": "V 99%", "motion": "stretches V–O"}, {"frequency_cm-1": 129, "symmetry": "T1u", "relative_intensity": 83, "raman_active": false, "kinetic_energy": "Gd 74%, O 25%"}, {"frequency_cm-1": 157, "symmetry": "T1u", "relative_intensity": 95, "raman_active": false, "kinetic_energy": "O 58%, Gd 39%"}, {"frequency_cm-1": 239, "symmetry": "Eu", "relative_intensity": null, "raman_active": false, "kinetic_energy": "O 66%, V 28%"}, {"frequency_cm-1": 264, "symmetry": "A2u", "relative_intensity": null, "raman_active": false, "kinetic_energy": "Gd 75%, O 15%"}, {"frequency_cm-1": 279, "symmetry": "T2u", "relative_intensity": null, "raman_active": false, "kinetic_energy": "O 100%"}, {"frequency_cm-1": 303, "symmetry": "Eg", "relative_intensity": null, "raman_active": true, "kinetic_energy": "O 100%"}, {"frequency_cm-1": 305, "symmetry": "T2g", "relative_intensity": null, "raman_active": true, "kinetic_energy": "O 100%"}, {"frequency_cm-1": 314, "symmetry": "T1g", "relative_intensity": null, "raman_active": false, "kinetic_energy": "O 100%"}, {"frequency_cm-1": 323, "symmetry": "T1u", "relative_intensity": 53, "raman_active": false, "kinetic_energy": "O 92%"}, {"frequency_cm-1": 336, "symmetry": "A2u", "relative_intensity": null, "raman_active": false, "kinetic_energy": "V 46%, O 30%, Gd 24%"}, {"frequency_cm-1": 340, "symmetry": "T1u", "relative_intensity": 65, "raman_active": false, "kinetic_energy": "V 64%, O 34%", "motion": "stretches V–O"}, {"frequency_cm-1": 442, "symmetry": "T2g", "relative_intensity": null, "raman_active": true, "kinetic_energy": "O 100%"}, {"frequency_cm-1": 442, "symmetry": "T1u", "relative_intensity": 12, "raman_active": false, "kinetic_energy": "O 88%"}, {"frequency_cm-1": 445, "symmetry": "A2u", "relative_intensity": null, "raman_active": false, "kinetic_energy": "O 55%, V 44%"}, {"frequency_cm-1": 467, "symmetry": "Eu", "relative_intensity": null, "raman_active": false, "kinetic_energy": "V 65%, O 33%", "motion": "stretches V–O"}, {"frequency_cm-1": 518, "symmetry": "A1g", "relative_intensity": null, "raman_active": true, "kinetic_energy": "O 100%"}, {"frequency_cm-1": 521, "symmetry": "T1u", "relative_intensity": 7, "raman_active": false, "kinetic_energy": "O 72%, V 26%", "motion": "stretches V–O"}, {"frequency_cm-1": 561, "symmetry": "T2u", "relative_intensity": null, "raman_active": false, "kinetic_energy": "O 100%", "motion": "stretches V–O"}, {"frequency_cm-1": 588, "symmetry": "T2g", "relative_intensity": null, "raman_active": true, "kinetic_energy": "O 100%"}, {"frequency_cm-1": 724, "symmetry": "T2g", "relative_intensity": null, "raman_active": true, "kinetic_energy": "O 100%", "motion": "stretches V–O"}]}}, "structure": {"origin_choice": 2, "cell": {"a": 10.087}, "sites": [["Gd", "16c", 0, 0, 0], ["V", "16d", 0.5, 0.5, 0.5], ["O", "8a", 0.125, 0.125, 0.125], ["O", "48f", 0.4221, 0.125, 0.125]], "relaxed_in": "r²SCAN+U (U = 1 eV on V)", "starting_structure": "a calculated one from the Alexandria database"}, "ground_state": {"method": "r²SCAN+U", "program": "dft", "energy_above_hull_meV_per_atom": 61, "magnetic_order": "ferrimagnetic", "kind_of_order_is_decided_in_this_method": false}, "notes_on_the_results": {"notes": ["The second strongest line, at 157 cm⁻¹, is 95% as strong as the strongest, so a small error could make them change places. No line or strength counts as a value, since the structure is unstable.", "The Born charges, as means over directions and each element's atoms, are 4.05 for Gd, 6.57 for V and −3.03 for O. A line's dipole needn't follow from the mean Born charges, since their principal values run from −4.97 to −2.02 for O. A flat surface's strongest phonon polariton, at which the permittivity is −1, lies at 668 cm⁻¹, and most of its motion is that of lines of higher frequency than the one at 41 cm⁻¹.", "An imaginary frequency means that in r²SCAN+U the crystal would distort along that vibration. Moving the atoms along the vibration at 252i cm⁻¹ would lower the space group to I4_1/a, R-3 or C2/m, or further, depending on how its components are combined.", "The polar mode at 41 cm⁻¹ is so soft that a small error in the forces would move it far.", "The remaining notes are on the crystal's structure and ground state.", "Learned potentials relaxed some other structures of this formula and put them higher, and DFT didn't calculate them, so one may still be lower.", "The magnetic order is undecided, since the lowest states are too close to rank with confidence."]}, "run_times": {"this_property": ["r²SCAN+U finite-difference Γ-point phonons with their ground state (22 atoms, 144 k-points, spin-polarised): 14 min on 16 vCPUs (AMD EPYC).", "r²SCAN+U single point with Berry-phase polarisation, 24 runs (22 atoms, 6×6×6 k-mesh, spin-polarised): 22 s to 5.5 min each on 16 vCPUs, summing to 39 min.", "HSE06 single point (22 atoms, 3×3×3 k-mesh, spin-polarised): 4.5 min on 16 vCPUs (Intel Xeon).", "HSE06 DFPT permittivity and Born charges with their ground state (22 atoms, 3×3×3 k-mesh, further k-points of its own for the field's response, spin-polarised): 9.1 min on 32 vCPUs (AMD EPYC).", "Together these used 20 vCPU-hours."]}}